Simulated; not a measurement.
{"formula": "CuIn2PS2", "space_group": "I-4m2", "property": "spin–orbit splittings at the band edges", "method": {"name": "r²SCAN with spin–orbit coupling", "program": "dft", "known_error": "In our tests on 11 semiconductors with no atom heavier than tellurium, r²SCAN's split-off energies were typically 5% under the measured ones (in Carrier and Wei, arXiv:cond-mat/0403409), while its gaps are usually too narrow, and its spin splittings have had only one test against measurement (Sakano et al., arXiv:1205.3005)."}, "notes": ["The bands, and so the gap, were made self-consistent with spin–orbit coupling, with no atom moved.", "Coordinates of k are in the reciprocal axes of the conventional cell.", "The remaining notes are on the crystal's structure and ground state.", "r²SCAN puts Cu's and Ag's filled d levels too high, so such a compound's gap is typically 0.6 to 1.1 eV too narrow, and can close."], "caution": "Some of these results are doubtful; see the notes after them.", "structure": {"cell": {"a": 4.04, "c": 16.703}, "sites": [["Cu", "2a", 0, 0, 0], ["In", "4e", 0, 0, 0.3409], ["P", "2c", 0, 0.5, 0.25], ["S", "4f", 0, 0.5, 0.5699]], "relaxed_in": "r²SCAN", "starting_structure": "a calculated one, made by putting other elements into a structure from the Materials Project or the Crystallography Open Database and relaxing it with the learned potential PET-OMat"}, "values": {"r²SCAN_gap_without_the_coupling_eV": 0.22, "r²SCAN_gap_with_the_coupling_eV": 0.2, "valence_top_at": "near k = (0.01, 0.01, 0)", "conduction_bottom_at": "Γ", "valence_split_off_energy_eV": 0.059, "valence_spin_splitting_meV": 13, "valence_spin_splitting_coefficient_α_eV_Å": 0.28, "conduction_spin_splitting_meV": 0, "conduction_spin_splitting_coefficient_α_eV_Å": 0.17}, "ground_state": {"method": "r²SCAN", "program": "dft", "energy_above_hull_meV_per_atom": 16, "magnetic_order": "none"}, "notes_on_the_results": {"notes": ["r²SCAN's gap with the coupling, 0.20 eV, is well under HSE06's with spin–orbit coupling, 0.97, which can make the spin splittings many times too large.", "Without the coupling, the valence edge at Γ has three levels within 62 meV. With it, the second pair of levels there lies 69 meV lower than the first, and the third 96 meV lower. That fits one threefold level which the crystal field has split, with a split-off energy of 59 meV, though the levels' orbitals weren't examined. The coupling has the reverse of its sign in p orbitals, so papers often give this energy a minus sign.", "Without the coupling, the conduction edge isn't a threefold level that lies clear of the other bands, so it gets no split-off energy.", "Spins at the valence edge: the band's two branches lie 13 meV apart. The edge lies 0.023 Å⁻¹ from Γ, where time reversal makes them meet, and 2.7 meV higher than the band there. Near Γ they part by 2αk, with a linear coefficient α of 0.28 eV Å across [0 0 1] and next to nothing along it. The spins turn the opposite way to k as k goes round the point, in Dresselhaus's pattern. Their component along any one axis makes up at most 50% of their squared length, with each direction of k weighted by its splitting squared.", "Spins at the conduction edge: the band's two branches lie within 1 meV of each other. Near Γ they part by 2αk, with a linear coefficient α of 0.17 eV Å across [0 0 1] and next to nothing along it. The spins turn the opposite way to k as k goes round the point, in Dresselhaus's pattern. Their component along any one axis makes up at most 50% of their squared length, with each direction of k weighted by its splitting squared."]}, "run_times": {"this_property": ["r²SCAN+SOC single point with band energies (6 atoms, 100 k-points, with a search for the band edges): 20 s on 16 vCPUs (AMD EPYC)."]}}